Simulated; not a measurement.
{"material": "amorphous Nb₀.₉Ga₀.₁O₂.₄ on 4H-SiC", "family": "amorphous insulators on GaN and silicon carbide", "design": {"channel": "4H-SiC", "host": "Nb", "guest": "Ga", "share": 0.1, "nitrogen": 0}, "what": "one periodic stack of amorphous Nb₀.₉Ga₀.₁O₂.₄ and 4H-SiC(0001), with two interfaces", "formula": "Ga3Nb25C120H24O79Si120", "method": "Quenched from the melt with the learned potential PET-MAD, and partly relaxed in r²SCAN with the channel's inner planes held. The barriers use this stack's line-up, HSE06 edges for the channel, and dielectric-dependent PBE0 edges for the vibrating glass. The channel is two mirrored halves, whose backs are capped with hydrogen and face each other across a gap.", "check_against_measurements": {"summary": "Barriers for holes were compared with 18 photoemission values from three groups, mostly of simple oxides on GaN. A change of insulator within one group's values was 0.63 eV off, against 1.03 eV for predicting no change, but among the metal oxides alone it was hardly better than predicting no change. Barriers for electrons failed the same check (1.6 eV off, no better than no change), and oxynitrides, the interface's own dipole and the other properties are unchecked.", "properties": {"barrier for holes": {"bar": "missed, with an error in a change of 0.63 eV, where 0.5 was allowed and predicting no change gives 1.03", "least_change_taken_as_resolved": "0.65 eV"}}, "failed": {"barrier for electrons": "an error in a change of 1.63 eV, against a bar of 0.50 and 1.60 for predicting no change"}}, "caveats": ["The hybrid's gaps of these glasses can miss those of real films by about 2 eV either way. Silica's is 9.9 eV against a measured 8.9 (Afanas'ev and Stesmans, 2000), and MgO's barriers on GaN are 2.3 eV for holes and 0.1 for electrons, against a measured 1.2 and 2.8 (Supardan and colleagues, 2019)."], "caution": "Some of these results are doubtful; see the notes after them.", "quench_ps": 13.8, "barriers_ev": {"electrons": 0.321, "holes": 1.951}, "r2scan_gap_at_one_k_point_ev": 2.393, "largest_force_left_ev_angstrom": 0.377, "structure_from_learned_potential": {"lattice_angstrom": [[9.228, 5.328, 0.0], [-9.228, 5.328, 0.0], [0.0, 0.0, 48.348]], "sites_fractional": [["Si", 0.0005, 0.5008, 0.5668], ["Si", 0.1652, 0.8332, 0.567], ["Si", 0.0038, 0.002, 0.5664], ["Si", 0.1682, 0.3335, 0.5658], ["Si", 0.3336, 0.6651, 0.5667], ["Si", 0.3334, 0.1677, 0.5668], ["Si", 0.4986, 0.5, 0.5656], ["Si", 0.6675, 0.8336, 0.5656], ["Si", 0.5006, 0.0044, 0.5673], ["Si", 0.6675, 0.3335, 0.5681], ["Si", 0.8289, 0.6622, 0.5683], ["Si", 0.8323, 0.1665, 0.5668], ["C", 0.1675, 0.6677, 0.5546], ["C", 0.3321, 0.9997, 0.5539], ["C", 0.1683, 0.168, 0.5531], ["C", 0.3326, 0.4999, 0.553], ["C", 0.5, 0.8354, 0.5543], ["C", 0.5011, 0.3334, 0.5543], ["C", 0.6672, 0.6668, 0.5534], ["C", 0.8348, 0.0007, 0.5544], ["C", 0.6675, 0.1683, 0.554], ["C", 0.8331, 0.4994, 0.5545], ["C", 0.9968, 0.8303, 0.5545], ["C", 0.9999, 0.3334, 0.5537], ["Si", 0.1668, 0.6669, 0.515], ["Si", 0.333, 0.9998, 0.5149], ["Si", 0.1672, 0.167, 0.5145], ["Si", 0.333, 0.4999, 0.5144], ["Si", 0.4997, 0.8338, 0.5149], ["Si", 0.5002, 0.3331, 0.515], ["Si", 0.6672, 0.6667, 0.5146], ["Si", 0.8336, 0.0002, 0.5148], ["Si", 0.6668, 0.1673, 0.5149], ["Si", 0.833, 0.4998, 0.5151], ["Si", 0.999, 0.8323, 0.5151], ["Si", 0.9997, 0.3333, 0.5147], ["C", 0.1667, 0.5, 0.5018], ["C", 0.3333, 0.8333, 0.5018], ["C", 0.1667, 1.0, 0.5018], ["C", 0.3333, 0.3333, 0.5018], ["C", 0.5, 0.6667, 0.5018], ["C", 0.5, 0.1667, 0.5018], ["C", 0.6667, 0.5, 0.5018], ["C", 0.8333, 0.8333, 0.5018], ["C", 0.6667, 1.0, 0.5018], ["C", 0.8333, 0.3333, 0.5018], ["C", 0.0, 0.6667, 0.5018], ["C", 0.0, 0.1667, 0.5018], ["Si", 0.1667, 0.5, 0.4627], ["Si", 0.3333, 0.8333, 0.4627], ["Si", 0.1667, 1.0, 0.4627], ["Si", 0.3333, 0.3333, 0.4627], ["Si", 0.5, 0.6667, 0.4627], ["Si", 0.5, 0.1667, 0.4627], ["Si", 0.6667, 0.5, 0.4627], ["Si", 0.8333, 0.8333, 0.4627], ["Si", 0.6667, 1.0, 0.4627], ["Si", 0.8333, 0.3333, 0.4627], ["Si", 0.0, 0.6667, 0.4627], ["Si", 0.0, 0.1667, 0.4627], ["C", 0.1667, 0.6667, 0.4496], ["C", 0.3333, 0.0, 0.4496], ["C", 0.1667, 0.1667, 0.4496], ["C", 0.3333, 0.5, 0.4496], ["C", 0.5, 0.8333, 0.4496], ["C", 0.5, 0.3333, 0.4496], ["C", 0.6667, 0.6667, 0.4496], ["C", 0.8333, 0.0, 0.4496], ["C", 0.6667, 0.1667, 0.4496], ["C", 0.8333, 0.5, 0.4496], ["C", 0.0, 0.8333, 0.4496], ["C", 0.0, 0.3333, 0.4496], ["Si", 0.1667, 0.6667, 0.4106], ["Si", 0.3333, 0.0, 0.4106], ["Si", 0.1667, 0.1667, 0.4106], ["Si", 0.3333, 0.5, 0.4106], ["Si", 0.5, 0.8333, 0.4106], ["Si", 0.5, 0.3333, 0.4106], ["Si", 0.6667, 0.6667, 0.4106], ["Si", 0.8333, 0.0, 0.4106], ["Si", 0.6667, 0.1667, 0.4106], ["Si", 0.8333, 0.5, 0.4106], ["Si", 0.0, 0.8333, 0.4106], ["Si", 0.0, 0.3333, 0.4106], ["C", 1.0, 0.5, 0.3977], ["C", 0.1667, 0.8333, 0.3977], ["C", 0.0, 0.0, 0.3977], ["C", 0.1667, 0.3333, 0.3977], ["C", 0.3333, 0.6667, 0.3977], ["C", 0.3333, 0.1667, 0.3977], ["C", 0.5, 0.5, 0.3977], ["C", 0.6667, 0.8333, 0.3977], ["C", 0.5, 1.0, 0.3977], ["C", 0.6667, 0.3333, 0.3977], ["C", 0.8333, 0.6667, 0.3977], ["C", 0.8333, 0.1667, 0.3977], ["Si", 1.0, 0.5, 0.3585], ["Si", 0.1667, 0.8333, 0.3585], ["Si", 0.0, 0.0, 0.3585], ["Si", 0.1667, 0.3333, 0.3585], ["Si", 0.3333, 0.6667, 0.3585], ["Si", 0.3333, 0.1667, 0.3585], ["Si", 0.5, 0.5, 0.3585], ["Si", 0.6667, 0.8333, 0.3585], ["Si", 0.5, 1.0, 0.3585], ["Si", 0.6667, 0.3333, 0.3585], ["Si", 0.8333, 0.6667, 0.3585], ["Si", 0.8333, 0.1667, 0.3585], ["C", 0.1667, 0.6667, 0.3455], ["C", 0.3333, 0.0, 0.3455], ["C", 0.1667, 0.1667, 0.3455], ["C", 0.3333, 0.5, 0.3455], ["C", 0.5, 0.8333, 0.3455], ["C", 0.5, 0.3333, 0.3455], ["C", 0.6667, 0.6667, 0.3455], ["C", 0.8333, 0.0, 0.3455], ["C", 0.6667, 0.1667, 0.3455], ["C", 0.8333, 0.5, 0.3455], ["C", 0.0, 0.8333, 0.3455], ["C", 0.0, 0.3333, 0.3455], ["H", 0.1667, 0.6667, 0.3233], ["H", 0.3333, 0.0, 0.3233], ["H", 0.1667, 0.1667, 0.3233], ["H", 0.3333, 0.5, 0.3233], ["H", 0.5, 0.8333, 0.3233], ["H", 0.5, 0.3333, 0.3233], ["H", 0.6667, 0.6667, 0.3233], ["H", 0.8333, 0.0, 0.3233], ["H", 0.6667, 0.1667, 0.3233], ["H", 0.8333, 0.5, 0.3233], ["H", 0.0, 0.8333, 0.3233], ["H", 0.0, 0.3333, 0.3233], ["Si", 0.0049, 0.5049, 0.9991], ["Si", 0.1657, 0.8367, 0.0008], ["Si", 0.0019, 0.0013, 0.9998], ["Si", 0.1663, 0.3365, 1.0], ["Si", 0.3328, 0.6734, 0.0005], ["Si", 0.3377, 0.1773, 0.9979], ["Si", 0.504, 0.5067, 0.0007], ["Si", 0.6664, 0.8358, 0.0009], ["Si", 0.5047, 0.0059, 0.0007], ["Si", 0.6687, 0.3388, 0.0002], ["Si", 0.8337, 0.6728, 0.9994], ["Si", 0.8376, 0.1737, 0.0], ["C", 0.1666, 0.6707, 0.0137], ["C", 0.3354, 0.0063, 0.0115], ["C", 0.1685, 0.1703, 0.0122], ["C", 0.3344, 0.5044, 0.0122], ["C", 0.501, 0.8377, 0.0134], ["C", 0.5029, 0.339, 0.0131], ["C", 0.6685, 0.671, 0.0138], ["C", 0.835, 0.0047, 0.0121], ["C", 0.6707, 0.1728, 0.0133], ["C", 0.8365, 0.5052, 0.0117], ["C", 0.0001, 0.8359, 0.0137], ["C", 0.0017, 0.3379, 0.0132], ["Si", 0.1662, 0.6671, 0.0523], ["Si", 0.3336, 0.0014, 0.0515], ["Si", 0.1672, 0.1672, 0.0516], ["Si", 0.3333, 0.5006, 0.0518], ["Si", 0.4999, 0.8339, 0.0523], ["Si", 0.5003, 0.334, 0.052], ["Si", 0.6671, 0.6672, 0.0524], ["Si", 0.8338, 0.001, 0.0518], ["Si", 0.6676, 0.1679, 0.0522], ["Si", 0.8341, 0.5011, 0.0515], ["Si", 0.9998, 0.8334, 0.0522], ["Si", 0.0001, 0.3341, 0.0521], ["C", 0.1667, 0.5, 0.065], ["C", 0.3333, 0.8333, 0.065], ["C", 0.1667, 1.0, 0.065], ["C", 0.3333, 0.3333, 0.065], ["C", 0.5, 0.6667, 0.065], ["C", 0.5, 0.1667, 0.065], ["C", 0.6667, 0.5, 0.065], ["C", 0.8333, 0.8333, 0.065], ["C", 0.6667, 1.0, 0.065], ["C", 0.8333, 0.3333, 0.065], ["C", 0.0, 0.6667, 0.065], ["C", 0.0, 0.1667, 0.065], ["Si", 0.1667, 0.5, 0.1042], ["Si", 0.3333, 0.8333, 0.1042], ["Si", 0.1667, 1.0, 0.1042], ["Si", 0.3333, 0.3333, 0.1042], ["Si", 0.5, 0.6667, 0.1042], ["Si", 0.5, 0.1667, 0.1042], ["Si", 0.6667, 0.5, 0.1042], ["Si", 0.8333, 0.8333, 0.1042], ["Si", 0.6667, 1.0, 0.1042], ["Si", 0.8333, 0.3333, 0.1042], ["Si", 0.0, 0.6667, 0.1042], ["Si", 0.0, 0.1667, 0.1042], ["C", 0.1667, 0.6667, 0.1172], ["C", 0.3333, 0.0, 0.1172], ["C", 0.1667, 0.1667, 0.1172], ["C", 0.3333, 0.5, 0.1172], ["C", 0.5, 0.8333, 0.1172], ["C", 0.5, 0.3333, 0.1172], ["C", 0.6667, 0.6667, 0.1172], ["C", 0.8333, 0.0, 0.1172], ["C", 0.6667, 0.1667, 0.1172], ["C", 0.8333, 0.5, 0.1172], ["C", 0.0, 0.8333, 0.1172], ["C", 0.0, 0.3333, 0.1172], ["Si", 0.1667, 0.6667, 0.1562], ["Si", 0.3333, 0.0, 0.1562], ["Si", 0.1667, 0.1667, 0.1562], ["Si", 0.3333, 0.5, 0.1562], ["Si", 0.5, 0.8333, 0.1562], ["Si", 0.5, 0.3333, 0.1562], ["Si", 0.6667, 0.6667, 0.1562], ["Si", 0.8333, 0.0, 0.1562], ["Si", 0.6667, 0.1667, 0.1562], ["Si", 0.8333, 0.5, 0.1562], ["Si", 0.0, 0.8333, 0.1562], ["Si", 0.0, 0.3333, 0.1562], ["C", 1.0, 0.5, 0.1691], ["C", 0.1667, 0.8333, 0.1691], ["C", 0.0, 0.0, 0.1691], ["C", 0.1667, 0.3333, 0.1691], ["C", 0.3333, 0.6667, 0.1691], ["C", 0.3333, 0.1667, 0.1691], ["C", 0.5, 0.5, 0.1691], ["C", 0.6667, 0.8333, 0.1691], ["C", 0.5, 1.0, 0.1691], ["C", 0.6667, 0.3333, 0.1691], ["C", 0.8333, 0.6667, 0.1691], ["C", 0.8333, 0.1667, 0.1691], ["Si", 1.0, 0.5, 0.2083], ["Si", 0.1667, 0.8333, 0.2083], ["Si", 0.0, 0.0, 0.2083], ["Si", 0.1667, 0.3333, 0.2083], ["Si", 0.3333, 0.6667, 0.2083], ["Si", 0.3333, 0.1667, 0.2083], ["Si", 0.5, 0.5, 0.2083], ["Si", 0.6667, 0.8333, 0.2083], ["Si", 0.5, 1.0, 0.2083], ["Si", 0.6667, 0.3333, 0.2083], ["Si", 0.8333, 0.6667, 0.2083], ["Si", 0.8333, 0.1667, 0.2083], ["C", 0.1667, 0.6667, 0.2214], ["C", 0.3333, 0.0, 0.2214], ["C", 0.1667, 0.1667, 0.2214], ["C", 0.3333, 0.5, 0.2214], ["C", 0.5, 0.8333, 0.2214], ["C", 0.5, 0.3333, 0.2214], ["C", 0.6667, 0.6667, 0.2214], ["C", 0.8333, 0.0, 0.2214], ["C", 0.6667, 0.1667, 0.2214], ["C", 0.8333, 0.5, 0.2214], ["C", 0.0, 0.8333, 0.2214], ["C", 0.0, 0.3333, 0.2214], ["H", 0.1667, 0.6667, 0.2435], ["H", 0.3333, 0.0, 0.2435], ["H", 0.1667, 0.1667, 0.2435], ["H", 0.3333, 0.5, 0.2435], ["H", 0.5, 0.8333, 0.2435], ["H", 0.5, 0.3333, 0.2435], ["H", 0.6667, 0.6667, 0.2435], ["H", 0.8333, 0.0, 0.2435], ["H", 0.6667, 0.1667, 0.2435], ["H", 0.8333, 0.5, 0.2435], ["H", 0.0, 0.8333, 0.2435], ["H", 0.0, 0.3333, 0.2435], ["O", 0.6798, 0.757, 0.8058], ["O", 0.811, 0.8008, 0.9198], ["O", 0.5585, 0.3394, 0.6463], ["Nb", 0.1685, 0.9934, 0.6233], ["O", 0.1174, 0.0832, 0.7547], ["O", 0.4986, 0.5134, 0.5991], ["O", 0.6242, 0.1047, 0.6559], ["O", 0.1498, 0.8256, 0.9667], ["O", 0.9872, 0.4677, 0.7094], ["O", 0.3151, 0.0629, 0.8785], ["O", 0.9601, 0.0031, 0.8068], ["Nb", 0.5275, 0.1595, 0.6313], ["O", 0.6842, 0.8272, 0.6952], ["O", 0.0519, 0.9597, 0.6528], ["Nb", 0.1885, 0.1506, 0.888], ["O", 0.8068, 0.995, 0.6571], ["Ga", 0.8256, 0.3247, 0.8805], ["Nb", 0.0018, 0.6534, 0.7851], ["O", 0.3289, 0.1607, 0.6008], ["O", 0.3568, 0.3258, 0.8866], ["O", 0.0258, 0.7539, 0.7072], ["O", 0.1645, 0.5247, 0.9195], ["Nb", 0.4905, 0.0795, 0.8879], ["O", 0.5798, 0.5005, 0.9184], ["O", 0.9348, 0.4801, 0.7672], ["Nb", 0.7163, 0.5231, 0.6355], ["O", 0.1635, 0.3333, 0.6001], ["O", 0.6311, 0.2326, 0.8696], ["O", 0.4511, 0.8113, 0.8146], ["Nb", 0.668, 0.1611, 0.9419], ["O", 0.6609, 0.3322, 0.9657], ["O", 0.279, 0.9498, 0.7332], ["Nb", 0.8693, 0.8846, 0.6769], ["O", 0.1506, 0.3345, 0.9662], ["O", 0.3509, 0.2048, 0.9647], ["Nb", 0.5119, 0.6776, 0.6212], ["O", 0.4843, 0.9137, 0.869], ["O", 0.0831, 0.2341, 0.9126], ["Nb", 0.6071, 0.9258, 0.6744], ["O", 0.3306, 0.8271, 0.9175], ["Ga", 0.5096, 0.3467, 0.9454], ["O", 0.5057, 0.8738, 0.7604], ["O", 0.6601, 0.8219, 0.6001], ["O", 0.9854, 0.8072, 0.8565], ["O", 0.8752, 0.6442, 0.8143], ["O", 0.8103, 0.64, 0.6023], ["Nb", 0.3764, 0.7338, 0.8851], ["O", 0.5274, 0.2038, 0.9224], ["O", 0.809, 0.037, 0.7647], ["O", 0.344, 0.6547, 0.6006], ["O", 0.0059, 0.2569, 0.8079], ["O", 0.8394, 0.1723, 0.601], ["Nb", 0.04, 0.341, 0.9358], ["O", 0.8277, 0.6862, 0.9657], ["O", 0.0012, 0.9847, 0.9664], ["Nb", 0.1845, 0.6928, 0.9405], ["O", 0.8962, 0.5001, 0.8647], ["O", 0.9851, 0.7921, 0.7626], ["O", 0.0252, 0.3374, 0.6536], ["O", 0.9878, 0.9778, 0.7069], ["Nb", 0.9902, 0.1306, 0.7765], ["Nb", 0.0045, 0.3337, 0.6186], ["Nb", 0.0347, 0.669, 0.8494], ["O", 0.4804, 0.787, 0.6502], ["O", 0.1815, 0.6983, 0.7607], ["O", 0.4832, 0.9168, 0.7032], ["O", 0.0052, 0.4964, 0.6009], ["O", 0.8459, 0.4828, 0.6535], ["O", 0.3208, 0.688, 0.9672], ["Nb", 0.892, 0.5692, 0.6926], ["O", 0.109, 0.9944, 0.9153], ["Ga", 0.5098, 0.5086, 0.8825], ["O", 0.7388, 0.5027, 0.7119], ["Nb", 0.3613, 0.8201, 0.7356], ["O", 0.8319, 0.6956, 0.6651], ["O", 0.6549, 0.8212, 0.9673], ["Nb", 0.0948, 0.4981, 0.7413], ["O", 0.0239, 0.507, 0.9652], ["O", 0.5896, 0.604, 0.6463], ["O", 0.842, 0.1901, 0.9652], ["O", 0.2874, 0.6255, 0.724], ["Nb", 0.9105, 0.1174, 0.836], ["Nb", 0.9863, 0.845, 0.9384], ["O", 0.1288, 0.6799, 0.8149], ["O", 0.1579, 0.8402, 0.6014], ["Nb", 0.6323, 0.6901, 0.9382], ["O", 0.905, 0.2309, 0.8645], ["O", 0.5121, 0.7174, 0.9159], ["O", 0.663, 0.5986, 0.8587], ["O", 0.665, 0.3335, 0.6022], ["O", 0.4079, 0.5961, 0.8695], ["O", 0.5076, 0.0271, 0.6007], ["O", 0.7232, 0.0534, 0.819], ["O", 0.8517, 0.3145, 0.919], ["O", 0.6289, 0.0414, 0.9131], ["O", 0.8036, 0.9135, 0.8543], ["Nb", 0.6105, 0.888, 0.7967], ["Nb", 0.09, 0.9215, 0.7341], ["O", 0.5179, 0.5137, 0.9666], ["O", 0.1956, 0.6918, 0.8705], ["O", 0.0281, 0.7036, 0.923], ["O", 0.0292, 0.0118, 0.5997], ["O", 0.0872, 0.3343, 0.7537], ["Nb", 0.789, 0.7544, 0.8373], ["O", 0.3401, 0.0445, 0.6454], ["O", 0.0894, 0.1297, 0.8572], ["O", 0.5317, 0.0228, 0.9671]]}, "structure_after_r2scan": {"lattice_angstrom": [[9.228, 5.328, 0.0], [-9.228, 5.328, 0.0], [0.0, 0.0, 48.348]], "sites_fractional": [["Si", 0.0007, 0.5019, 0.5657], ["Si", 0.1636, 0.8316, 0.5664], ["Si", 0.0015, 0.0012, 0.5665], ["Si", 0.1618, 0.3336, 0.5675], ["Si", 0.3341, 0.6653, 0.5663], ["Si", 0.3302, 0.1645, 0.5677], ["Si", 0.496, 0.4969, 0.566], ["Si", 0.6663, 0.8334, 0.5653], ["Si", 0.4979, 0.002, 0.5671], ["Si", 0.6641, 0.3304, 0.5672], ["Si", 0.8276, 0.6592, 0.5673], ["Si", 0.8316, 0.1681, 0.5676], ["C", 0.1683, 0.6682, 0.554], ["C", 0.3303, 0.9986, 0.5539], ["C", 0.1665, 0.1689, 0.5542], ["C", 0.33, 0.4973, 0.5536], ["C", 0.4994, 0.8351, 0.554], ["C", 0.4977, 0.3311, 0.5544], ["C", 0.6645, 0.6649, 0.5536], ["C", 0.8336, 0.0013, 0.5547], ["C", 0.6653, 0.1657, 0.554], ["C", 0.8312, 0.497, 0.5537], ["C", 0.9953, 0.8297, 0.5544], ["C", 0.9974, 0.333, 0.5534], ["Si", 0.1673, 0.6672, 0.5147], ["Si", 0.3328, 0.9998, 0.5149], ["Si", 0.1671, 0.1676, 0.515], ["Si", 0.3322, 0.4989, 0.5147], ["Si", 0.4997, 0.8339, 0.5148], ["Si", 0.4993, 0.3325, 0.515], ["Si", 0.6665, 0.6662, 0.5146], ["Si", 0.8336, 0.0006, 0.515], ["Si", 0.6667, 0.1667, 0.515], ["Si", 0.8326, 0.499, 0.5148], ["Si", 0.9988, 0.8323, 0.515], ["Si", 0.9992, 0.3329, 0.5147], ["C", 0.1667, 0.5, 0.5018], ["C", 0.3333, 0.8333, 0.5018], ["C", 0.1667, 1.0, 0.5018], ["C", 0.3333, 0.3333, 0.5018], ["C", 0.5, 0.6667, 0.5018], ["C", 0.5, 0.1667, 0.5018], ["C", 0.6667, 0.5, 0.5018], ["C", 0.8333, 0.8333, 0.5018], ["C", 0.6667, 1.0, 0.5018], ["C", 0.8333, 0.3333, 0.5018], ["C", 0.0, 0.6667, 0.5018], ["C", 0.0, 0.1667, 0.5018], ["Si", 0.1667, 0.5, 0.4627], ["Si", 0.3333, 0.8333, 0.4627], ["Si", 0.1667, 1.0, 0.4627], ["Si", 0.3333, 0.3333, 0.4627], ["Si", 0.5, 0.6667, 0.4627], ["Si", 0.5, 0.1667, 0.4627], ["Si", 0.6667, 0.5, 0.4627], ["Si", 0.8333, 0.8333, 0.4627], ["Si", 0.6667, 1.0, 0.4627], ["Si", 0.8333, 0.3333, 0.4627], ["Si", 0.0, 0.6667, 0.4627], ["Si", 0.0, 0.1667, 0.4627], ["C", 0.1667, 0.6667, 0.4496], ["C", 0.3333, 0.0, 0.4496], ["C", 0.1667, 0.1667, 0.4496], ["C", 0.3333, 0.5, 0.4496], ["C", 0.5, 0.8333, 0.4496], ["C", 0.5, 0.3333, 0.4496], ["C", 0.6667, 0.6667, 0.4496], ["C", 0.8333, 0.0, 0.4496], ["C", 0.6667, 0.1667, 0.4496], ["C", 0.8333, 0.5, 0.4496], ["C", 0.0, 0.8333, 0.4496], ["C", 0.0, 0.3333, 0.4496], ["Si", 0.1667, 0.6667, 0.4106], ["Si", 0.3333, 0.0, 0.4106], ["Si", 0.1667, 0.1667, 0.4106], ["Si", 0.3333, 0.5, 0.4106], ["Si", 0.5, 0.8333, 0.4106], ["Si", 0.5, 0.3333, 0.4106], ["Si", 0.6667, 0.6667, 0.4106], ["Si", 0.8333, 0.0, 0.4106], ["Si", 0.6667, 0.1667, 0.4106], ["Si", 0.8333, 0.5, 0.4106], ["Si", 0.0, 0.8333, 0.4106], ["Si", 0.0, 0.3333, 0.4106], ["C", 1.0, 0.5, 0.3977], ["C", 0.1667, 0.8333, 0.3977], ["C", 0.0, 0.0, 0.3977], ["C", 0.1667, 0.3333, 0.3977], ["C", 0.3333, 0.6667, 0.3977], ["C", 0.3333, 0.1667, 0.3977], ["C", 0.5, 0.5, 0.3977], ["C", 0.6667, 0.8333, 0.3977], ["C", 0.5, 1.0, 0.3977], ["C", 0.6667, 0.3333, 0.3977], ["C", 0.8333, 0.6667, 0.3977], ["C", 0.8333, 0.1667, 0.3977], ["Si", 1.0, 0.5, 0.3585], ["Si", 0.1667, 0.8333, 0.3585], ["Si", 0.0, 0.0, 0.3585], ["Si", 0.1667, 0.3333, 0.3585], ["Si", 0.3333, 0.6667, 0.3585], ["Si", 0.3333, 0.1667, 0.3585], ["Si", 0.5, 0.5, 0.3585], ["Si", 0.6667, 0.8333, 0.3585], ["Si", 0.5, 1.0, 0.3585], ["Si", 0.6667, 0.3333, 0.3585], ["Si", 0.8333, 0.6667, 0.3585], ["Si", 0.8333, 0.1667, 0.3585], ["C", 0.1667, 0.6667, 0.3455], ["C", 0.3333, 0.0, 0.3455], ["C", 0.1667, 0.1667, 0.3455], ["C", 0.3333, 0.5, 0.3455], ["C", 0.5, 0.8333, 0.3455], ["C", 0.5, 0.3333, 0.3455], ["C", 0.6667, 0.6667, 0.3455], ["C", 0.8333, 0.0, 0.3455], ["C", 0.6667, 0.1667, 0.3455], ["C", 0.8333, 0.5, 0.3455], ["C", 0.0, 0.8333, 0.3455], ["C", 0.0, 0.3333, 0.3455], ["H", 0.1667, 0.6667, 0.3233], ["H", 0.3333, 0.0, 0.3233], ["H", 0.1667, 0.1667, 0.3233], ["H", 0.3333, 0.5, 0.3233], ["H", 0.5, 0.8333, 0.3233], ["H", 0.5, 0.3333, 0.3233], ["H", 0.6667, 0.6667, 0.3233], ["H", 0.8333, 0.0, 0.3233], ["H", 0.6667, 0.1667, 0.3233], ["H", 0.8333, 0.5, 0.3233], ["H", 0.0, 0.8333, 0.3233], ["H", 0.0, 0.3333, 0.3233], ["Si", 0.0041, 0.5008, 0.9988], ["Si", 0.1648, 0.8327, 0.0007], ["Si", 0.0005, 0.9968, 0.9998], ["Si", 0.1651, 0.3321, 1.0], ["Si", 0.3319, 0.6706, 0.0005], ["Si", 0.3363, 0.1724, 0.9982], ["Si", 0.5028, 0.5016, 0.0009], ["Si", 0.6648, 0.8307, 0.001], ["Si", 0.504, 0.0015, 0.0012], ["Si", 0.6677, 0.3338, 0.0001], ["Si", 0.8323, 0.6678, 0.9999], ["Si", 0.8368, 0.1697, 0.0002], ["C", 0.1655, 0.6673, 0.0136], ["C", 0.3344, 0.0022, 0.0115], ["C", 0.1672, 0.1663, 0.0122], ["C", 0.3335, 0.5012, 0.0119], ["C", 0.5003, 0.8338, 0.0136], ["C", 0.5019, 0.3347, 0.0132], ["C", 0.6672, 0.6668, 0.014], ["C", 0.8338, 0.0005, 0.012], ["C", 0.67, 0.1692, 0.0134], ["C", 0.8356, 0.5008, 0.0116], ["C", 0.9995, 0.8323, 0.0137], ["C", 0.0012, 0.3345, 0.0132], ["Si", 0.1658, 0.6664, 0.0522], ["Si", 0.3333, 0.0006, 0.0515], ["Si", 0.1668, 0.1664, 0.0516], ["Si", 0.3332, 0.5001, 0.0517], ["Si", 0.4998, 0.8331, 0.0523], ["Si", 0.5003, 0.3333, 0.052], ["Si", 0.6668, 0.6665, 0.0524], ["Si", 0.8335, 0.0002, 0.0517], ["Si", 0.6676, 0.1674, 0.0522], ["Si", 0.834, 0.5002, 0.0515], ["Si", 0.9997, 0.8328, 0.0522], ["Si", 1.0, 0.3336, 0.052], ["C", 0.1667, 0.5, 0.065], ["C", 0.3333, 0.8333, 0.065], ["C", 0.1667, 1.0, 0.065], ["C", 0.3333, 0.3333, 0.065], ["C", 0.5, 0.6667, 0.065], ["C", 0.5, 0.1667, 0.065], ["C", 0.6667, 0.5, 0.065], ["C", 0.8333, 0.8333, 0.065], ["C", 0.6667, 1.0, 0.065], ["C", 0.8333, 0.3333, 0.065], ["C", 0.0, 0.6667, 0.065], ["C", 0.0, 0.1667, 0.065], ["Si", 0.1667, 0.5, 0.1042], ["Si", 0.3333, 0.8333, 0.1042], ["Si", 0.1667, 1.0, 0.1042], ["Si", 0.3333, 0.3333, 0.1042], ["Si", 0.5, 0.6667, 0.1042], ["Si", 0.5, 0.1667, 0.1042], ["Si", 0.6667, 0.5, 0.1042], ["Si", 0.8333, 0.8333, 0.1042], ["Si", 0.6667, 1.0, 0.1042], ["Si", 0.8333, 0.3333, 0.1042], ["Si", 0.0, 0.6667, 0.1042], ["Si", 0.0, 0.1667, 0.1042], ["C", 0.1667, 0.6667, 0.1172], ["C", 0.3333, 0.0, 0.1172], ["C", 0.1667, 0.1667, 0.1172], ["C", 0.3333, 0.5, 0.1172], ["C", 0.5, 0.8333, 0.1172], ["C", 0.5, 0.3333, 0.1172], ["C", 0.6667, 0.6667, 0.1172], ["C", 0.8333, 0.0, 0.1172], ["C", 0.6667, 0.1667, 0.1172], ["C", 0.8333, 0.5, 0.1172], ["C", 0.0, 0.8333, 0.1172], ["C", 0.0, 0.3333, 0.1172], ["Si", 0.1667, 0.6667, 0.1562], ["Si", 0.3333, 0.0, 0.1562], ["Si", 0.1667, 0.1667, 0.1562], ["Si", 0.3333, 0.5, 0.1562], ["Si", 0.5, 0.8333, 0.1562], ["Si", 0.5, 0.3333, 0.1562], ["Si", 0.6667, 0.6667, 0.1562], ["Si", 0.8333, 0.0, 0.1562], ["Si", 0.6667, 0.1667, 0.1562], ["Si", 0.8333, 0.5, 0.1562], ["Si", 0.0, 0.8333, 0.1562], ["Si", 0.0, 0.3333, 0.1562], ["C", 1.0, 0.5, 0.1691], ["C", 0.1667, 0.8333, 0.1691], ["C", 0.0, 0.0, 0.1691], ["C", 0.1667, 0.3333, 0.1691], ["C", 0.3333, 0.6667, 0.1691], ["C", 0.3333, 0.1667, 0.1691], ["C", 0.5, 0.5, 0.1691], ["C", 0.6667, 0.8333, 0.1691], ["C", 0.5, 1.0, 0.1691], ["C", 0.6667, 0.3333, 0.1691], ["C", 0.8333, 0.6667, 0.1691], ["C", 0.8333, 0.1667, 0.1691], ["Si", 1.0, 0.5, 0.2083], ["Si", 0.1667, 0.8333, 0.2083], ["Si", 0.0, 0.0, 0.2083], ["Si", 0.1667, 0.3333, 0.2083], ["Si", 0.3333, 0.6667, 0.2083], ["Si", 0.3333, 0.1667, 0.2083], ["Si", 0.5, 0.5, 0.2083], ["Si", 0.6667, 0.8333, 0.2083], ["Si", 0.5, 1.0, 0.2083], ["Si", 0.6667, 0.3333, 0.2083], ["Si", 0.8333, 0.6667, 0.2083], ["Si", 0.8333, 0.1667, 0.2083], ["C", 0.1667, 0.6667, 0.2214], ["C", 0.3333, 0.0, 0.2214], ["C", 0.1667, 0.1667, 0.2214], ["C", 0.3333, 0.5, 0.2214], ["C", 0.5, 0.8333, 0.2214], ["C", 0.5, 0.3333, 0.2214], ["C", 0.6667, 0.6667, 0.2214], ["C", 0.8333, 0.0, 0.2214], ["C", 0.6667, 0.1667, 0.2214], ["C", 0.8333, 0.5, 0.2214], ["C", 0.0, 0.8333, 0.2214], ["C", 0.0, 0.3333, 0.2214], ["H", 0.1667, 0.6667, 0.2435], ["H", 0.3333, 0.0, 0.2435], ["H", 0.1667, 0.1667, 0.2435], ["H", 0.3333, 0.5, 0.2435], ["H", 0.5, 0.8333, 0.2435], ["H", 0.5, 0.3333, 0.2435], ["H", 0.6667, 0.6667, 0.2435], ["H", 0.8333, 0.0, 0.2435], ["H", 0.6667, 0.1667, 0.2435], ["H", 0.8333, 0.5, 0.2435], ["H", 0.0, 0.8333, 0.2435], ["H", 0.0, 0.3333, 0.2435], ["O", 0.6626, 0.6793, 0.8047], ["O", 0.8041, 0.7861, 0.9201], ["O", 0.5499, 0.3269, 0.6459], ["Nb", 0.1464, 0.973, 0.6235], ["O", 0.0704, 0.9616, 0.7507], ["O", 0.4973, 0.5052, 0.6002], ["O", 0.5873, 0.0634, 0.6563], ["O", 0.1477, 0.819, 0.9664], ["O", 0.9723, 0.3554, 0.7096], ["O", 0.3044, 0.0336, 0.8796], ["O", 0.9403, 0.9092, 0.8065], ["Nb", 0.504, 0.1378, 0.6316], ["O", 0.6507, 0.7595, 0.6931], ["O", 0.0093, 0.899, 0.6502], ["Nb", 0.1844, 0.1284, 0.8877], ["O", 0.778, 0.9437, 0.6585], ["Ga", 0.8092, 0.2638, 0.8791], ["Nb", 0.9792, 0.5457, 0.7835], ["O", 0.3232, 0.1489, 0.6016], ["O", 0.3545, 0.3012, 0.8848], ["O", 0.0245, 0.6402, 0.7036], ["O", 0.1669, 0.5153, 0.9201], ["Nb", 0.4721, 0.0374, 0.8897], ["O", 0.579, 0.4829, 0.9186], ["O", 0.9153, 0.3689, 0.7672], ["Nb", 0.7174, 0.4942, 0.6319], ["O", 0.1441, 0.3392, 0.6016], ["O", 0.6152, 0.1867, 0.8705], ["O", 0.4327, 0.7316, 0.8168], ["Nb", 0.6647, 0.1462, 0.942], ["O", 0.6594, 0.3218, 0.9656], ["O", 0.2452, 0.8466, 0.7335], ["Nb", 0.8137, 0.7863, 0.6728], ["O", 0.1496, 0.3265, 0.9661], ["O", 0.3484, 0.1955, 0.9648], ["Nb", 0.5174, 0.6731, 0.6202], ["O", 0.4783, 0.8804, 0.8696], ["O", 0.0852, 0.2267, 0.9117], ["Nb", 0.5922, 0.891, 0.6746], ["O", 0.325, 0.8153, 0.9155], ["Ga", 0.5071, 0.33, 0.9451], ["O", 0.4745, 0.7776, 0.7613], ["O", 0.6587, 0.8232, 0.5998], ["O", 0.9899, 0.7476, 0.8512], ["O", 0.866, 0.5644, 0.8122], ["O", 0.8096, 0.6286, 0.6009], ["Nb", 0.3764, 0.6997, 0.8854], ["O", 0.5214, 0.1825, 0.9226], ["O", 0.7869, 0.9463, 0.7645], ["O", 0.3561, 0.6616, 0.5999], ["O", 0.9878, 0.1656, 0.8055], ["O", 0.8384, 0.1807, 0.6019], ["Nb", 0.0393, 0.3291, 0.9355], ["O", 0.825, 0.6771, 0.9661], ["O", 0.9965, 0.9754, 0.9664], ["Nb", 0.1836, 0.6852, 0.9402], ["O", 0.8971, 0.4418, 0.8642], ["O", 0.9469, 0.6706, 0.7589], ["O", 0.0381, 0.374, 0.6563], ["O", 0.9305, 0.8318, 0.7038], ["Nb", 0.9685, 0.0299, 0.7753], ["Nb", 0.989, 0.3513, 0.6211], ["Nb", 0.0332, 0.6029, 0.8468], ["O", 0.4612, 0.7477, 0.6515], ["O", 0.156, 0.5974, 0.7598], ["O", 0.4702, 0.8549, 0.7057], ["O", 0.014, 0.5113, 0.5995], ["O", 0.84, 0.4144, 0.6423], ["O", 0.3196, 0.6864, 0.9672], ["Nb", 0.908, 0.4646, 0.6843], ["O", 0.1034, 0.9826, 0.9162], ["Ga", 0.5206, 0.4752, 0.8814], ["O", 0.7427, 0.3883, 0.6997], ["Nb", 0.339, 0.7295, 0.7345], ["O", 0.8361, 0.616, 0.6635], ["O", 0.6512, 0.8092, 0.9674], ["Nb", 0.0796, 0.397, 0.7409], ["O", 0.0235, 0.5013, 0.9649], ["O", 0.6413, 0.6336, 0.644], ["O", 0.842, 0.184, 0.9654], ["O", 0.2713, 0.5385, 0.7227], ["Nb", 0.8896, 0.0431, 0.8355], ["Nb", 0.9797, 0.8316, 0.9392], ["O", 0.1114, 0.5794, 0.813], ["O", 0.1527, 0.8334, 0.6009], ["Nb", 0.627, 0.6741, 0.9391], ["O", 0.871, 0.156, 0.8621], ["O", 0.4958, 0.6932, 0.9187], ["O", 0.6698, 0.542, 0.8569], ["O", 0.655, 0.3238, 0.6012], ["O", 0.4349, 0.5812, 0.8704], ["O", 0.4978, 0.0171, 0.6009], ["O", 0.7046, 0.9736, 0.8174], ["O", 0.8489, 0.2862, 0.9176], ["O", 0.6238, 0.0171, 0.9147], ["O", 0.798, 0.8446, 0.8534], ["Nb", 0.5853, 0.8028, 0.7968], ["Nb", 0.0498, 0.8, 0.7308], ["O", 0.5173, 0.5032, 0.9667], ["O", 0.1958, 0.6425, 0.8689], ["O", 0.0231, 0.692, 0.9236], ["O", 0.0212, 0.0073, 0.6001], ["O", 0.0807, 0.2367, 0.7527], ["Nb", 0.7926, 0.694, 0.834], ["O", 0.3185, 0.0318, 0.6467], ["O", 0.08, 0.0871, 0.8568], ["O", 0.5308, 0.0123, 0.9677]]}, "definitions": "The barrier for holes is the channel's valence edge less the insulator's, and that for electrons is the insulator's conduction edge less the channel's. By our own rule, the glass's valence edge passes over one filled level for every 20 anions, which in oxides usually puts it 0.2 to 0.7 eV under the highest, and with nitrogen can put it further. Its conduction edge passes over up to as many empty levels that are spread over fewer than ten atoms.", "notes_on_the_results": {"known_limit": "Against 12 measured cases on GaN and SiC, ten of this method's conduction edges were within about 0.8 eV, as often high as low. MgO's was about 3 eV too low, and that of an oxide of Al and Ti 1.5 eV too high. So a change in the barrier for electrons between insulators was no better than predicting none. "}, "run_times": ["r²SCAN and HSE06 on the channel's crystal (8 atoms): 8 s on 16 vCPUs (Intel Xeon).", "melt, quench and vibrations of the glass with PET-MAD, 6 runs (102 atoms): 2,081 to 2,597 s each on 4 vCPUs (AMD EPYC).", "r²SCAN relaxation of the glass in the DFT code, 6 runs (102 atoms): 242 to 1,016 s each on 16 vCPUs (AMD EPYC, Intel Xeon).", "levels of the glass in the DFT code, once with HSE06 and twice with dielectric-dependent PBE0, 6 runs (102 atoms): 358 to 429 s each on 16 vCPUs (AMD EPYC).", "melt and quench of the insulator on the channel with PET-MAD, 10 runs (275 atoms): 618 to 1,947 s each on 16 vCPUs (AMD EPYC, Intel Xeon).", "r²SCAN relaxation of the stack in the DFT code, 10 runs (371 atoms): 246 to 676 s each on 16 vCPUs (AMD EPYC, Intel Xeon)."]}